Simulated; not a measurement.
{"series": "Zr (in place of Cu) paired with another guest in Cu", "what_changes": "the other guest", "about": "These values are gathered from the members' own records, and the series may have further members that aren't given here. A pair of members is compared in the methods that have both. The methods disagree on it if two put it in opposite orders, each by more than any stated margin, and it's otherwise too close to tell if one is within that margin. Signs are counted likewise. A percentage is null where the mean size is within the margin. Agreement between methods doesn't show that they're right.", "quantities": [{"quantity": "the greatest binding energy among the forms calculated, positive where the two attract, in eV", "methods_and_checks": ["Plane-wave PAW DFT in VASP 6.6.1, at 0 K and with no zero-point energy, in one periodic supercell of the ideal crystal. The learned potential PET-MAD proposed starts, and r²SCAN relaxed them. PBEsol and RPBE are single points on those structures, scaled to each one's own volume, and might themselves prefer others. All three share r²SCAN's corrections for a denser k-mesh and for elastic images. Against five measured pairs of substitutional metals in Cu and Ag, r²SCAN's mean error is 0.03 eV (29%), and it missed our mark on their differences, so close members may be out of order. It binds six measured pairs with interstitial guests in Nb and Ta 8 to 80% too weakly, which met our mark for two interstitials, and missed it for an interstitial with a substitutional guest. Compounds haven't been checked. In three tests in Al and Cu, a larger cell moved r²SCAN's values by 0.001 to 0.08 eV (2 to 60%)."], "members": [{"member": "C (between the sites)", "note": "r²SCAN's are 2.10 Å apart.", "r²SCAN": 0.506, "PBEsol": 0.449, "RPBE": 0.589}, {"member": "Cl (in place of Cu)", "note": "r²SCAN's are 2.56 Å apart.", "r²SCAN": 0.348, "PBEsol": 0.336, "RPBE": 0.306}, {"member": "F (in place of Cu)", "note": "r²SCAN's are 2.05 Å apart. Its own record lists doubts.", "r²SCAN": 0.987, "PBEsol": 0.946, "RPBE": 0.935}, {"member": "H (between the sites)", "note": "r²SCAN's are 2.07 Å apart.", "r²SCAN": 0.053, "PBEsol": 0.029, "RPBE": 0.09}, {"member": "N (between the sites)", "note": "r²SCAN's are 1.99 Å apart. Its own record lists doubts.", "r²SCAN": 1.145, "PBEsol": 1.08, "RPBE": 1.177}, {"member": "O (between the sites)", "note": "r²SCAN's are 1.97 Å apart.", "r²SCAN": 1.16, "PBEsol": 1.131, "RPBE": 1.167}, {"member": "S (in place of Cu)", "note": "r²SCAN's are 2.56 Å apart.", "r²SCAN": 0.501, "PBEsol": 0.466, "RPBE": 0.47}], "agreement": {"margin": 0.02, "all methods": {"on_each_member's_sign": {"agree": 7, "disagree": 0}, "on_each_pair's_order": {"agree": 19, "disagree": 0, "too_close_to_tell": 2}}, "PBEsol against r²SCAN": {"on_each_member's_sign": {"agree": 7, "disagree": 0}, "on_each_pair's_order": {"agree": 19, "disagree": 0, "too_close_to_tell": 2}, "mean_difference": -0.0376, "mean_absolute_difference_as_percent_of_the_mean_size": 5.6, "mean_absolute_difference_in_changes_between_members_as_percent_of_their_mean_size": 4.4}, "RPBE against r²SCAN": {"on_each_member's_sign": {"agree": 7, "disagree": 0}, "on_each_pair's_order": {"agree": 19, "disagree": 0, "too_close_to_tell": 2}, "mean_difference": 0.00486, "mean_absolute_difference_as_percent_of_the_mean_size": 6.0, "mean_absolute_difference_in_changes_between_members_as_percent_of_their_mean_size": 11.6}}}, {"quantity": "the binding energy of the closest form calculated (r²SCAN's lowest of any within 0.15 Å of the least distance), positive where the two attract, in eV", "methods_and_checks": ["Plane-wave PAW DFT in VASP 6.6.1, at 0 K and with no zero-point energy, in one periodic supercell of the ideal crystal. The learned potential PET-MAD proposed starts, and r²SCAN relaxed them. PBEsol and RPBE are single points on those structures, scaled to each one's own volume, and might themselves prefer others. All three share r²SCAN's corrections for a denser k-mesh and for elastic images. Against five measured pairs of substitutional metals in Cu and Ag, r²SCAN's mean error is 0.03 eV (29%), and it missed our mark on their differences, so close members may be out of order. It binds six measured pairs with interstitial guests in Nb and Ta 8 to 80% too weakly, which met our mark for two interstitials, and missed it for an interstitial with a substitutional guest. Compounds haven't been checked. In three tests in Al and Cu, a larger cell moved r²SCAN's values by 0.001 to 0.08 eV (2 to 60%)."], "members": [{"member": "C (between the sites)", "note": "r²SCAN's are 2.10 Å apart.", "r²SCAN": 0.506, "PBEsol": 0.449, "RPBE": 0.589}, {"member": "Cl (in place of Cu)", "note": "r²SCAN's are 2.56 Å apart.", "r²SCAN": 0.348, "PBEsol": 0.336, "RPBE": 0.306}, {"member": "F (in place of Cu)", "note": "r²SCAN's are 2.05 Å apart. Its own record lists doubts.", "r²SCAN": 0.987, "PBEsol": 0.946, "RPBE": 0.935}, {"member": "H (between the sites)", "note": "r²SCAN's are 2.07 Å apart.", "r²SCAN": 0.053, "PBEsol": 0.029, "RPBE": 0.09}, {"member": "N (between the sites)", "note": "r²SCAN's are 1.99 Å apart. Its own record lists doubts.", "r²SCAN": 1.145, "PBEsol": 1.08, "RPBE": 1.177}, {"member": "O (between the sites)", "note": "r²SCAN's are 1.97 Å apart.", "r²SCAN": 1.16, "PBEsol": 1.131, "RPBE": 1.167}, {"member": "S (in place of Cu)", "note": "r²SCAN's are 2.56 Å apart.", "r²SCAN": 0.501, "PBEsol": 0.466, "RPBE": 0.47}], "agreement": {"margin": 0.02, "all methods": {"on_each_member's_sign": {"agree": 7, "disagree": 0}, "on_each_pair's_order": {"agree": 19, "disagree": 0, "too_close_to_tell": 2}}, "PBEsol against r²SCAN": {"on_each_member's_sign": {"agree": 7, "disagree": 0}, "on_each_pair's_order": {"agree": 19, "disagree": 0, "too_close_to_tell": 2}, "mean_difference": -0.0376, "mean_absolute_difference_as_percent_of_the_mean_size": 5.6, "mean_absolute_difference_in_changes_between_members_as_percent_of_their_mean_size": 4.4}, "RPBE against r²SCAN": {"on_each_member's_sign": {"agree": 7, "disagree": 0}, "on_each_pair's_order": {"agree": 19, "disagree": 0, "too_close_to_tell": 2}, "mean_difference": 0.00486, "mean_absolute_difference_as_percent_of_the_mean_size": 6.0, "mean_absolute_difference_in_changes_between_members_as_percent_of_their_mean_size": 11.6}}}]}